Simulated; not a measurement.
{"film": "amorphous In–Ga–Zn oxide (In:Ga:Zn = 1:1:4)", "defect": "one H in an oxygen vacancy", "method": "Plane-wave PAW DFT in VASP 6.6.1, with the potentials In_d, Ga_d_GW, Zn, O and H, at 450 eV, in a periodic amorphous cell of about 72 metal atoms, made self-consistent at the one k-point (¼, ¼, ¼). Each run begins with a rough one in PBEsol, which in a charged cell gives a BRMIX warning, as it starts from neutral atoms. Every run is a single point at a structure that r²SCAN relaxed in our DFT code, in a cell that a learned potential had quenched. A defect's structure is a minimum from a search about one site. It needn't be the lowest there, nor its charge the stable one. The cell has one defect for about 100 O, and a uniform background cancels any charge. Its O are matched to the perfect film's by the least movement, which also names any vacant site, and a distance from the defect is from the nearest of that site and its H. r²SCAN and LAK are meta-GGAs, and HSE06 is a screened hybrid. A quadrupole coupling, as NMR sees it, is C_Q = eQV_zz/h, where V_zz is the largest principal value in size of the electric field gradient at the nucleus, with the atoms at rest and no spin. η is that tensor's asymmetry, from 0 to 1, and near 1 the sign of C_Q means little. Q is 2.85783 for ²H, −25.58 for ¹⁷O, 772 for ¹¹⁵In, 107 for ⁷¹Ga and 122 for ⁶⁷Zn, in mb (Pyykkö, Mol. Phys. 116, 1328, 2018), the last good to 8%. The cores are frozen, so their polarisation is left out. The atoms described are any H, any hydroxyl's O, the nearest metal to any H on metal and, where electrons are trapped, the nearby metal or pair of metals whose spheres gain most s electrons in r²SCAN. Beside an H, those must also match the metals that hold the electrons in our DFT code. If that leaves no O or no metal, the most changed one is added, which is that within 4 Å whose 1s level the defect moves most, up or down. In, Ga and Zn count as bonded to O within 2.65, 2.35 and 2.5 Å, and to H within 2.45, 2.2 and 2.25, and H to O within 1.3.", "film's_making": "The film is modelled by 6 cubic, periodic and stoichiometric cells of 156 atoms, with no surface and no hydrogen of their own. A learned potential cooled each from a melt, at 10 K/ps from 1,900 to 700 K, at no pressure. 2 more of this film's cells were dropped for beginning to crystallise. r²SCAN relaxed the cells to zero pressure, though a cube keeps a shear stress of about 1 GPa, and aged them: it put a vacancy (neutral, and +2) or a proton at each O, or a hydride beside each metal atom, relaxed, undid that and relaxed again, and kept any form that was over 0.04 eV lower with no O–O or metal–metal bond. A wider search can still find lower ones. A sputtered or ALD film isn't made so, and its structure may differ.", "known_errors": "Against PySCF's r²SCAN with all electrons in 11 small molecules, the gradients at In, Ga and Zn were on average 10 to 12% too small with the usual potentials, and 2 to 4% with semicore ones, which free the next s and p shells. With either they were about 4% too small at O, and 3% too large at H. In four cells of amorphous InGaZnO₄, semicore potentials raised In's by 10%, Ga's by 9% and Zn's by 4%. No value here is corrected for that. In five defects' cells with the usual potentials, a cutoff of 600 eV or four k-points moved an element's in r²SCAN by under 1% on average. No larger cell was tried, and no second code has repeated a film.", "lab_check": "Against seven measured couplings of Zn, Ga and O in crystalline oxides and hydroxides, r²SCAN's median miss was 20%, which misses our bar of 15%, LAK's 20% and HSE06's 18%. r²SCAN's were 20 to 26% too small at three Ga, 43% at the one Zn, and up to 17% too large at three O. With semicore potentials, which we tried afterwards, its median miss was 18%. We found none at In or H, or in a film.", "series": "Quadrupole couplings: single H atoms in oxygen vacancies in amorphous In–Ga–Zn oxide (In:Ga:Zn = 1:1:4)", "cell": {"name": "cell 5, site 97", "atoms_with_no_defect": "In12 Ga12 Zn48 O84", "side_Å": 12.55, "film's_density_g/cm³": 5.7}, "charge": "−1", "hydrogen_is": "H on metal", "metals_about_the_vacant_site_in_the_perfect_film": "GaZn2", "atoms_within_4_Å_of_the_defect_or_described_below,_by_their_numbers_in_this_cell,_xyz_in_Å": "the vacant site: 0.20 1.39 -0.99; H 155: 0.00 0.00 0.00; Zn 71: 1.58 0.14 0.30; Ga 17: 0.80 2.58 -1.91; Zn 54: -1.17 -1.10 0.50; Zn 41: -1.16 1.05 -2.02; O 118: -2.15 0.22 1.64; O 139: -2.59 -0.03 -1.06; O 130: 0.58 4.18 -0.83; O 84: 2.22 2.11 0.85; O 152: 2.71 2.38 -1.94; O 83: 2.51 -0.78 -1.18; O 103: -0.90 -2.78 -0.38; O 148: -0.52 -0.57 -3.08; O 127: 2.12 -0.39 2.08; Zn 48: -1.29 4.00 -0.13; Zn 49: 1.50 -0.85 -2.90; O 80: -0.66 -1.95 2.54; Zn 56: 1.24 3.82 1.01; O 74: 0.47 3.54 -3.55; Zn 52: -1.60 2.14 2.09; O 113: -2.67 2.74 0.32; O 144: -2.45 2.25 -3.17; Ga 22: 3.67 2.30 -0.37; In 8: -0.95 -2.60 -2.43; O 136: -0.50 3.74 1.80; Ga 23: -1.68 -0.60 3.27; Zn 37: 1.29 -2.00 2.94; In 10: 2.31 -3.00 -0.89; In 2: -3.82 1.00 0.37; O 137: 2.38 -2.97 1.21", "about_this_form": ["Its H is bonded as at charge +1, and metals nearby trap the two further electrons. Except in Ga-rich films with no In, such forms nearly always lie over their site's form at +1 in HSE06, even with the Fermi level at the conduction edge."], "nuclei": [{"nucleus": "²H of atom 155", "is": "an H on metal", "neighbours_(and_how_many_O_each_metal_has)": "Zn at 1.62 Å (3 O), Zn at 1.69 Å (4 O); nearest O at 2.72 and 2.80 Å", "C_Q_MHz": {"r²SCAN": 0.079, "LAK": 0.081, "HSE06": 0.081}, "η": {"r²SCAN": 0.28, "LAK": 0.28, "HSE06": 0.28}}, {"nucleus": "¹⁷O of atom 152", "is": "the most changed O within 4 Å", "neighbours_(and_how_many_O_each_metal_has)": "Ga at 1.84 Å (4 O), Ga at 1.92 Å (3 O), Zn at 1.98 Å (5 O)", "from_the_defect_Å": 2.86, "in_the_perfect_film": "Ga at 1.84 Å (4 O), Ga at 1.85 Å (4 O), Zn at 1.96 Å (4 O)", "moved_from_there_Å": 0.2, "in_the_perfect_film_in_r²SCAN": {"C_Q_MHz": 4.64, "η": 0.61}, "C_Q_MHz": {"r²SCAN": 4.71, "LAK": 4.41, "HSE06": 4.86}, "η": {"r²SCAN": 0.75, "LAK": 0.8, "HSE06": 0.75}}, {"nucleus": "⁶⁷Zn of atom 71", "is": "the nearest metal to an H on metal", "neighbours": "O at 1.94, 1.98 and 2.14 Å; H at 1.62 Å; nearest metal Zn at 2.93 Å", "from_the_defect_Å": 1.62, "in_the_perfect_film": "O at 1.92, 1.96, 2.02 and 2.17 Å; nearest metal Zn at 2.99 Å", "moved_from_there_Å": 0.34, "in_the_perfect_film_in_r²SCAN": {"C_Q_MHz": 32.1, "η": 0.72}, "C_Q_MHz": {"r²SCAN": 20.5, "LAK": 21.0, "HSE06": 21.0}, "η": {"r²SCAN": 0.45, "LAK": 0.45, "HSE06": 0.46}}, {"nucleus": "⁷¹Ga of atom 17", "is": "a metal with a share of the trapped electrons", "neighbours": "O at 1.92, 1.93 and 1.94 Å; nearest metal Zn at 2.49 Å", "from_the_defect_Å": 1.62, "in_the_perfect_film": "O at 1.83, 1.84, 1.84 and 1.87 Å; nearest metal Zn at 3.07 Å", "moved_from_there_Å": 0.35, "s_electrons_gained_in_r²SCAN": 0.13, "in_the_perfect_film_in_r²SCAN": {"C_Q_MHz": 7.9, "η": 0.57}, "C_Q_MHz": {"r²SCAN": -23.3, "LAK": -25.1, "HSE06": -24.5}, "η": {"r²SCAN": 0.34, "LAK": 0.32, "HSE06": 0.33}}, {"nucleus": "⁶⁷Zn of atom 41", "is": "a metal with a share of the trapped electrons", "neighbours": "O at 2.03, 2.03 and 2.10 Å; nearest metal Ga at 2.49 Å", "from_the_defect_Å": 1.74, "in_the_perfect_film": "O at 1.94, 2.00, 2.00 and 2.02 Å; nearest metal Zn at 3.11 Å", "moved_from_there_Å": 0.3, "s_electrons_gained_in_r²SCAN": 0.07, "in_the_perfect_film_in_r²SCAN": {"C_Q_MHz": -10.2, "η": 0.58}, "C_Q_MHz": {"r²SCAN": -16.7, "LAK": -17.9, "HSE06": -17.7}, "η": {"r²SCAN": 0.99, "LAK": 0.93, "HSE06": 0.94}}], "other_atoms_within_4_Å": {"columns": "the atom (and its neighbours), its distance from the defect in Å, C_Q in MHz in the perfect film in r²SCAN, the same here in r²SCAN, LAK and HSE06, and η here in r²SCAN", "rows": ["Zn 54 (4 O and 1 H, was 5 O) 1.69 -26.9 -26.9 -27.2 -27.9 0.65", "O 118 (InGaZn2) 2.72 2.89 2.24 2.11 2.36 0.55", "O 139 (InGaZn2) 2.80 1.53 -2.69 -2.58 2.80 0.96", "O 130 (InGaZn2) 2.82 2.98 -2.60 2.48 -2.71 0.97", "O 84 (GaZn3) 2.83 2.54 2.52 2.47 2.58 0.38", "O 83 (In2Zn2) 2.88 -1.09 1.32 1.26 1.28 0.71", "O 103 (InZn2) 2.94 3.82 4.58 4.21 4.81 0.03", "O 148 (InZn3) 2.95 -1.95 2.16 2.14 -2.30 1.00", "O 127 (Zn4) 3.00 2.23 -2.11 -1.97 -2.19 0.67", "Zn 48 (4 O) 3.13 46.5 44.3 45.3 44.5 0.13", "Zn 49 (4 O) 3.22 14.2 15.1 15.6 15.6 0.95", "O 80 (GaZn3) 3.27 -3.57 -3.17 -2.99 -3.32 0.34", "Zn 56 (4 O) 3.32 17.5 11.4 11.7 11.8 0.90", "O 74 (Ga2Zn) 3.35 4.42 2.60 2.44 2.77 0.55", "Zn 52 (5 O) 3.40 -20.9 -19.9 -20.3 -20.9 0.88", "O 113 (InZn3) 3.43 3.72 3.74 3.44 3.95 0.75", "O 144 (Zn4) 3.53 1.71 0.70 0.63 0.71 0.84", "Ga 22 (4 O) 3.65 -12.7 -16.5 -16.6 -17.3 0.44", "In 8 (5 O) 3.68 -281 -270 -267 -286 0.31", "O 136 (Zn4) 3.71 -2.28 -2.21 -2.08 -2.24 0.54", "Ga 23 (4 O) 3.72 12.1 11.5 11.5 12.2 0.34", "Zn 37 (5 O) 3.78 -11.9 -15.3 -15.6 -15.8 0.38", "In 10 (5 O) 3.89 254 207 204 219 0.75", "In 2 (5 O) 3.97 -194 -181 -181 -192 0.93", "O 137 (In2Zn2) 4.00 3.37 3.67 3.38 3.88 0.55"]}, "run_times": ["r²SCAN ground state, with core levels and field gradients, in VASP, 2 runs (156 atoms): 451 to 602 s each on 16 vCPUs (AMD EPYC, Intel Xeon).", "LAK ground state, with core levels and field gradients, in VASP (156 atoms): 641 s on 16 vCPUs (AMD EPYC).", "HSE06 ground state, with core levels and field gradients, in VASP (156 atoms): 2,832 s on 16 vCPUs (AMD EPYC)."]}